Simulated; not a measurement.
{"formula": "SrNiZn2Ga", "space_group": "P4/mmm", "property": "Bader charges", "method": {"name": "r²SCAN, with Bader's analysis of the density", "program": "our DFT code", "known_error": "In our tests on over 100 crystals, our DFT code's and VASP's mean charges of an element differed by 0.01 e in the median, and by about 0.3 e at most, in perchlorates, where our DFT code's match a calculation with all the electrons."}, "notes": ["A Bader charge is not an oxidation state: in a salt it's usually smaller, and in an alloy it also counts how the atoms share the space.", "Our own script averages the atoms' charges, and gives any maximum of the density on a bond between two like atoms of a non-metal or metalloid to those atoms.", "Electrons between the atoms, as in an electride, count as an atom's unless the density has a maximum there."], "caution": "The crystal's structure or ground state is in some doubt; see the notes after the results.", "structure": {"cell": {"a": 4.667, "c": 4.56}, "sites": [["Sr", "1a", 0, 0, 0], ["Ni", "1d", 0.5, 0.5, 0.5], ["Zn", "2e", 0, 0.5, 0.5], ["Ga", "1c", 0.5, 0.5, 0]], "relaxed_in": "r²SCAN", "starting_structure": "a calculated one from the Alexandria database"}, "values": {"mean_charges_e": {"Sr": 1.33, "Ni": -0.7, "Zn": -0.18, "Ga": -0.26}, "mean_basin_volumes_Å3": {"Sr": 19.6, "Ni": 15.8, "Zn": 20.6, "Ga": 22.7}}, "ground_state": {"method": "r²SCAN", "program": "our DFT code", "energy_above_hull_meV_per_atom": 92, "magnetic_order": "ferromagnetic", "kind_of_order_is_decided_in_this_method": false}, "notes_on_the_results": {"notes": ["The remaining notes are on the crystal's structure and ground state.", "The magnetic order is undecided, since the lowest states are too close to rank with confidence. DFT often gives a metal weak moments that the real one lacks, so this one's may not be real."]}, "run_times": {"this_property": ["Our DFT code, r²SCAN single point with Bader charges (5 atoms, 864 k-points, spin-polarised): 1.7 min on 4 vCPUs (Intel Xeon)."]}}